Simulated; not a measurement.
{"formula": "CaSc2O4", "space_group": "Fd-3m", "property": "point defect", "of": {"defect": "interstitial Sc"}, "method": {"name": "r²SCAN supercell at one k-point, searched from several starting structures in PBEsol, relaxed in VASP, given its energies by single points in our DFT code, corrected for its size, and set against HSE06's band edges", "program": "VASP 6.6.1 for the supercells' structures, with our DFT code for their energies, our DFT code for the band edges and the permittivity, and pydefect 0.10.1 for the correction", "known_error": "This sort of defect wasn't checked systematically, but donors' levels deeper than 0.1 eV were 0.4 eV from measured ones on average, and anion vacancies' 0.6 eV; formation energies were 0.5 eV off for Schottky and Frenkel pairs, nearly all in halides, and a like calculation of neutral oxygen vacancies was 0.8 eV off. All those tests but the oxygen vacancies' had VASP's energies for the supercells, and not our DFT code's. The cells weren't relaxed again in our DFT code, which would usually change the energies only slightly. A capture's relaxation and emission peak are more sensitive to that."}, "notes": ["Charges from +3 to +1 were calculated, in a supercell of 84 atoms whose images lie 11.1 Å apart. There, at one mean-value k-point, away from Γ, VASP relaxed ten defect structures with PBEsol, and then, with r²SCAN, the best at each charge that the defect held. A relaxation stops, often at its first step in the second functional, once it is predicted to gain under 4 meV more in the first or 8 meV in the second, and that gain is counted. One that runs out of steps may have up to 50 meV left. The size correction (after Kumagai and Oba) uses a static permittivity of 16.3.", "The remaining notes are on the crystal's structure and ground state.", "The gap in r²SCAN is typically 20 to 30% too narrow, by our tests."], "caution": "Some of these results are doubtful; see the notes after them.", "structure": {"origin_choice": 2, "cell": {"a": 9.068}, "sites": [["Ca", "8a", 0.125, 0.125, 0.125], ["Sc", "16d", 0.5, 0.5, 0.5], ["O", "32e", 0.2662, 0.2662, 0.2662]], "relaxed_in": "r²SCAN", "starting_structure": "a calculated one from the Open Quantum Materials Database"}, "values": {"host_band_gap_eV": 5.57, "stable_charges": [3, 2, 1], "further_charges_may_be_stable": true, "transition_levels": [{"charges": "+3/+2", "above_valence_band_eV": 4.62, "below_conduction_band_eV": 0.95}, {"charges": "+2/+1", "above_valence_band_eV": null, "below_conduction_band_eV": null}], "formation_energy_with_fermi_level_at_valence_band_top_eV": {"+3": -11.01, "+2": -6.39, "+1": null}, "formation_energy_with_fermi_level_in_mid_gap_eV": -2.65, "growth_for_these_energies": {"favours_the_defect": "most", "chemical_potentials_from_elements_at_0_K_eV": {"Sc": 0.0}, "in_equilibrium_with": ["the phases into which the crystal would decompose, in its place", "elemental Sc"]}, "opposite_growth": {"chemical_potentials_from_elements_at_0_K_eV": {"Sc": -7.99}, "in_equilibrium_with": ["the phases into which the crystal would decompose, in its place", "O₂ gas at 1000 K and 1 bar", "solid Sc₂O₃ from the Materials Project"], "adds_to_formation_energy_eV": 7.99}, "unpaired_electrons": {"+3": 0, "+2": 1}, "capture_of_a_carrier": {"charge_before": 2, "captures": "hole", "zero_phonon_line_eV": 4.62, "relaxation_energy_eV": 0.96, "mean_phonon_energy_meV": 65, "huang_rhys_factor": 14.7, "classical_barrier_to_nonradiative_capture_eV": 3.48, "emission_peak_if_radiative_eV": 3.66, "emission_width_at_300_K_eV": 0.64}}, "ground_state": {"method": "r²SCAN", "program": "our DFT code", "energy_above_hull_meV_per_atom": 25, "magnetic_order": "none"}, "notes_on_the_results": {"notes": ["Aligned by the mean electrostatic potential, HSE06's valence-band top lies 0.70 eV below r²SCAN's, and its conduction-band bottom 0.55 eV above r²SCAN's, whose gap is 4.32 eV with the supercell's settings. Unless it is said below, a deep level stays put while those edges move, so its depth changes by that edge's shift.", "The formation energies and levels are from single points in our DFT code with r²SCAN, at the same k-point, on the structures that VASP relaxed: the perfect cell's and the defect's at charges of +3, +2 and +1. The elements' energies are our DFT code's too, as the chemical potentials are. The structures, the spins, the orbitals that decide which states count, the band masses and the relaxation that follows a capture are VASP's. So are r²SCAN's own gap and band edges above, and the energy by which the perfect crystal traps a carrier, which therefore compares only roughly with the energies here.", "The level (+2/+1) isn't given: a further electron may well be held like the one before it, but this method can't show how deeply. It isn't known whether the defect can turn negative.", "At a charge of +3, it has 5 O at 1.96 to 2.20 Å, and one Ca atom has moved 1.6 Å away from it. At a charge of +2, with one unpaired electron and 63% of the atoms' spin on one Sc, it has 5 O at 2.01 to 2.35 Å, and one Ca atom has moved 1.6 Å away from it.", "These energies put the crystal 8 meV per atom above its competing phases of other formulas, which is within the functional's error, so it is taken as level with them, which narrows the chemical potentials' range or fixes them.", "At a charge of +2 the defect can capture a hole from the valence-band top, which frees 4.62 eV. The atoms then move, by 1.4 amu^½ Å in mass-weighted distance, and give 0.96 eV to phonons, so the emission peaks at 3.66 eV. Of that relaxation, 0.45 eV is the correction for the cell's size, mostly for the ions' polarisation beyond it. The motion and its forces are only those within the cell. By the forces that set off that motion, the phonons' mean energy is 65 meV, and so the Huang–Rhys factor is 15. That makes the band 0.59 eV wide at half its height in the cold, and 0.64 eV at 300 K. The two states' parabolas cross 3.5 eV up, which is the classical barrier to capture without light. Any error in HSE06's gap passes into these energies. Stiff modes rule the phonons' mean energy, so the Huang–Rhys factor is a lower bound. The hole is taken from its band's edge, though by this method it first traps itself in this crystal, by 0.47 eV, which would lower the zero-phonon line by as much. In our tests in GaN, this method's emission peaks were 0.15 to 0.9 eV too low.", "Where Sc has a partly filled d or f shell, its levels are less sure, since r²SCAN misplaces such a shell. At a charge of +1 a state with two unpaired electrons lay lowest in PBEsol, but had some of its charge in a band. So the one that was kept, with no unpaired electrons, may be an excited state, and that charge more stable than it seems.", "These further numbers aren't settled. By r²SCAN's own states, at +3, +2 and +1, (+2/+1) lies 1.12 eV inside the conduction band.", "Whether a charge more negative than +1 is stable isn't known, since that turns on an energy that this method can't give.", "These numbers aren't settled, and are only for information. With the Fermi level at the valence-band top, the formation energy came out at −1.01 eV or less at a charge of +1 and 4.52 eV or less at 0. A bound isn't a run's energy, but that of the next charge with a weakly bound carrier added.", "O₂ is taken as no richer than at 1000 K and 1 bar, and all else is at 0 K. With the Fermi level less than 3.67 eV above the valence-band top its energy is below zero, so it would form until it had pushed the Fermi level back.", "Each charge's spin was chosen at a k-point that splits degenerate levels, and in PBEsol unless another came close there, so a higher one may be the true one. Only its likeliest places were calculated, so a lower one may have been missed. Only the nearest neighbours are listed, so longer bonds may be left out. HSE06 often makes so wide a gap too narrow, by a few tenths of an eV or, in the widest, by over 2 eV, so levels may lie further from one edge or both than is given, and one just inside the true gap may be missed. The edges' error also passes into the formation energies of charged states, and of those with a shallow or localised carrier.", "The remaining notes are on the crystal's structure and ground state.", "The crystal lies 25 meV per atom above another structure of this formula, a measured one (COD 1528585) in space group Pnma."]}, "run_times": {"this_property": ["Our DFT code, r²SCAN single point (14 atoms, 4×4×4 k-mesh): 6 s on 4 vCPUs (Intel Xeon).", "Our DFT code, HSE06 single point with band energies (14 atoms, 3×3×3 k-mesh, bands at 1 k-point): 11 s on 16 vCPUs (Intel Xeon).", "Our DFT code, r²SCAN single point with band energies (14 atoms, 5×5×5 k-mesh, bands at 4 k-points): 6 s on 4 vCPUs (Intel Xeon).", "Our DFT code, r²SCAN DFPT Γ-point phonons, permittivity and Born charges with their ground state (14 atoms, 4×4×4 k-mesh, further k-points of its own for the field's response): 21 s on 16 vCPUs (AMD EPYC).", "pydefect, finite-size charge corrections, 16 runs: 1 to 3 s each on 4 vCPUs, summing to 32 s.", "Our DFT code, r²SCAN single point, 4 runs (1 k-point): from 31 s (84 atoms) to 60 s (85 atoms, spin-polarised, charged cell) on 4 vCPUs (Intel Xeon), summing to 2.6 min.", "Its runs, timed or not, include those on the perfect crystal, and any on an element, but not those behind its hull of competing phases."]}}